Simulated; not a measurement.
{"formula": "ZnSb", "space_group": "Pbca", "property": "sound speeds, the Debye temperature, and rough estimates of the thermal conductivity", "method": {"name": "Christoffel's equation for sound, starting from the crystal as relaxed in r²SCAN", "program": "dft", "run_in": "r²SCAN", "by_quantity": ["Debye temperature, longitudinal speed of sound, transverse speed of sound: r²SCAN, from the elastic constants"], "in_general": "The elastic constants, from strained cells in the ground state's own method, give the speeds and the Debye temperature. Cahill's model gives the conductivity of a glass, and Slack's formula a rough one for the crystal, with no scattering calculated and the anharmonicity guessed from Poisson's ratio. In our test on 51 measured crystals, with r²SCAN's elastic constants, Slack's was typically off by a factor of 2.6, either way. The ground state's own program gives the stresses. Our own scripts fit the elastic constants to them, and apply the published formulas."}, "structure": {"cell": {"a": 6.22, "b": 7.729, "c": 8.138}, "sites": [["Zn", "8c", 0.0366, 0.1041, 0.1269], ["Sb", "8c", 0.1416, 0.5832, 0.8914]], "relaxed_in": "r²SCAN", "starting_structure": "a measured one from the Crystallography Open Database"}, "values": {"longitudinal_sound_speed_of_a_polycrystal_in_km/s": 4.01, "shear_sound_speed_of_a_polycrystal_in_km/s": 2.35, "Debye_mean_of_the_sound_speeds_in_km/s": 2.6, "highest_sound_speed_in_any_direction_in_km/s": 4.23, "lowest_sound_speed_in_any_direction_in_km/s": 1.91, "acoustic_impedance_of_a_polycrystal_in_MRayl": 25.5, "Debye_temperature_from_the_elastic_constants_in_K": 266, "least_lattice_thermal_conductivity_at_300_K_by_Cahill's_model_in_W/(m_K)": 0.55, "lattice_thermal_conductivity_at_300_K_by_Slack's_formula_in_W/(m_K)": 4.2}, "notes_on_the_results": {"notes": ["Sound, from the elastic constants by the DFT code's r²SCAN: in a polycrystal 4.01 km/s lengthwise and 2.35 in shear, from a bulk modulus of 55.3 GPa, a shear modulus of 35.2 GPa and a density of 6.35 g/cm³. Its acoustic impedance is 25.5 MRayl.", "The three waves' speeds in km/s are 3.96, 2.73 and 2.43 along a; 4.19, 2.43 and 1.91 along b; 3.97, 2.73 and 1.91 along c. Over all directions they range from 1.91 to 4.23.", "Debye temperature: 266 K, from a mean speed of 2.60 km/s, which is over the single crystal's directions and weights the slowest waves most.", "Cahill's model gives 0.55 W/(m K) at 300 K for the conductivity that its lattice would have as a glass, which is roughly the least that it could have.", "Slack's formula gives 4.2 W/(m K) at 300 K, for 16 atoms in the primitive cell and a Grüneisen parameter of 1.44, which is only guessed from Poisson's ratio, 0.24. No scattering of phonons was calculated."]}, "run_times": {"this_calculation": ["r²SCAN relaxation in a fixed cell for the elastic constants, 7 runs (16 atoms, 160 k-points): from 45 s (3 steps) to 2.0 min (5 steps) on 16 vCPUs, summing to 11 min."]}}